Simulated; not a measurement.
{"formula": "C6H8F5NS", "space_group": "P-1", "property": "band gap under pressure", "method": {"name": "r²SCAN+rVV10, from cells of slightly less and more volume with the shape and atoms relaxed, at 0 K", "program": "dft", "known_error": "In our tests of r²SCAN on nine mostly stiff crystals without moments, the gap's dE/d ln V was on average 1.0 eV from the measured one and its dE/dP 7 meV per GPa, though a soft crystal's error per GPa can be many times that."}, "notes": ["Its molecules, chains or layers are only weakly bound to one another, so the modulus, and any slope per GPa, is rough.", "The remaining notes are on the crystal's structure and ground state.", "In a crystal of molecules, the gap in r²SCAN+rVV10 was typically 35 to 45% narrower than by G₀W₀ in our tests."], "caution": "Some of these results are doubtful; see the notes after them.", "structure": {"cell": {"a": 7.09, "b": 7.74, "c": 8.794, "alpha": 62.31, "beta": 82.83, "gamma": 73.13}, "sites": [["C", "2i", 0.0398, 0.1216, 0.1764], ["C", "2i", 0.053, 0.9396, 0.3258], ["C", "2i", 0.0817, 0.169, 0.6448], ["C", "2i", 0.1136, 0.8117, 0.9395], ["C", "2i", 0.1859, 0.2389, 0.1445], ["C", "2i", 0.2448, 0.9255, 0.9052], ["H", "2i", 0.0795, 0.3104, 0.5321], ["H", "2i", 0.1701, 0.8816, 0.4182], ["H", "2i", 0.1435, 0.3283, 0.2158], ["H", "2i", 0.1304, 0.6729, 0.0581], ["H", "2i", 0.1937, 0.342, 1.0088], ["H", "2i", 0.3315, 0.1377, 0.1927], ["H", "2i", 0.328, 0.1813, 0.7406], ["H", "2i", 0.3637, 0.8834, -0.0077], ["N", "2i", 0.226, 0.0997, 0.7603], ["S", "2i", 0.4604, 0.5485, 0.6607], ["F", "2i", 0.21, 0.5659, 0.7021], ["F", "2i", 0.2871, 0.4786, 0.3497], ["F", "2i", 0.421, 0.7912, 0.6087], ["F", "2i", 0.4805, 0.4972, 0.8552], ["F", "2i", 0.5102, 0.2564, 0.756]], "relaxed_in": "r²SCAN+rVV10", "starting_structure": "a measured one from the Crystallography Open Database"}, "values": {"gap_slope_with_pressure_meV_per_GPa": -47.5, "gap_slope_with_log_volume_eV": 0.65, "least_direct_gap_slope_with_log_volume_eV": 0.66, "hydrostatic_bulk_modulus_GPa": 13.6}, "ground_state": {"method": "r²SCAN+rVV10", "program": "dft", "energy_above_hull_meV_per_atom": 294, "band_gap_eV": 3.88, "magnetic_order": "none"}, "notes_on_the_results": {"notes": ["With 2% less and more volume (steps of 0.02 in ln V), and the shape and atoms relaxed, the pressure changes by +0.29 and −0.25 GPa, which is a bulk modulus of 13.6 GPa. Each 1% of volume changes a by 0.30%, b by 0.39% and c by 0.32%, and the angles too.", "The r²SCAN+rVV10 gap changes by −13 meV when squeezed and by +13 meV when stretched, so dE/d ln V is 0.65 eV and dE/dP is −47.5 meV per GPa.", "The least direct gap changes by −13 meV when squeezed and by +13 meV when stretched, so its dE/d ln V is 0.66 eV and its dE/dP is −48.3 meV per GPa.", "A slope of under 1 eV in the volume is within the method's error, so even its sign is unsure.", "The remaining notes are on the crystal's structure and ground state.", "The crystal's relaxation moved far from the starting structure.", "Its volume ends 10% smaller and its cell's b ends 8% shorter than in the measured structure from which it began. The calculation leaves out thermal and zero-point expansion."]}, "run_times": {"this_property": ["r²SCAN+rVV10 relaxation in a fixed cell, 11 runs (42 atoms, 120 k-points): from 27 s (6 steps) to 3.1 min (10 steps) on 16 vCPUs, summing to 18 min.", "r²SCAN+rVV10 single point with band energies, 3 runs (42 atoms, 36 k-points): from 14 s (bands at 54 k-points) to 20 s (bands at 50 k-points) on 16 vCPUs (Intel Xeon), summing to 49 s.", "Together these used 5.1 vCPU-hours."]}}